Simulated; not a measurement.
{"formula": "ZnSnAsP", "space_group": "I2_12_12_1", "property": "point defect", "of": {"defect": "P on As's site"}, "method": {"name": "HSE06 supercell at one k-point, with the atoms held where r²SCAN left them after a search in PBEsol, and corrected for its size", "program": "VASP 6.6.1, with our DFT code for the band gap and the permittivities, and pydefect 0.10.1 for the correction", "known_error": "This sort of defect wasn't checked systematically, but donors' levels deeper than 0.1 eV were 0.3 eV from measured ones on average, and anion vacancies' 0.5 eV."}, "notes": ["Charges from +2 to −2 were calculated, in a supercell of 48 atoms whose images lie 10.8 Å apart. There, at one mean-value k-point, away from Γ, VASP relaxed 16 defect structures with PBEsol, and then, with r²SCAN, the best at each charge that the defect held. A relaxation stops, often at its first step in the second functional, once it is predicted to gain under 4 meV more in the first or 8 meV in the second, and that gain is counted. One that runs out of steps may have up to 50 meV left. The size correction (after Kumagai and Oba) uses a static permittivity of 14.1 to 14.3 by axis.", "An electron that might trap itself beside it wasn't sought. Only the nearest neighbours are listed, so longer bonds may be left out."], "values": {"host_band_gap_eV": 1.14, "stable_charges": [0], "transition_levels": []}, "structure": {"cell": {"a": 5.737, "b": 5.766, "c": 11.557}, "sites": [["Zn", "4c", 0, 0.25, 0.1164], ["Sn", "4c", 0, 0.25, 0.6236], ["As", "4a", 0.779, 0, 0.25], ["P", "4b", 0.25, 0.0169, 0]], "relaxed_in": "r²SCAN", "starting_structure": "a calculated one, made by putting other elements into a structure from the Materials Project or the Crystallography Open Database and relaxing it with the learned potential PET-OMat"}, "ground_state": {"method": "r²SCAN", "program": "our DFT code", "energy_above_hull_meV_per_atom": 5, "magnetic_order": "none"}, "notes_on_the_results": {"notes": ["VASP then ran HSE06 on one of the defect's structures and on the perfect cell, with the atoms held. Those are the states that were stable in r²SCAN or might become so, and the hybrid hasn't tested any other charge. The valence-band top is the perfect cell's highest level, moved by r²SCAN's step from its k-point to the true top, and the gap of 1.1 eV is HSE06's by our DFT code. These values leave out spin–orbit coupling, which narrows the ground state's gap by 0.06 eV.", "The defect is neutral at every Fermi level, with no level found in the gap. No positive state was found to be stable in the gap. No negative state was found to be stable in the gap.", "Counting from the valence-band top, the study from r²SCAN's energies, in the same gap, has no level in the gap.", "At a charge of 0, it has 2 Zn at 2.38 Å and 2 Sn at 2.53 Å, where As had 2 Zn at 2.46 Å and 2 Sn at 2.60 Å.", "The remaining notes are on the crystal's structure and ground state.", "At its size, the gap in r²SCAN is typically 20 to 40% too narrow, by our tests, and can be under half the real one."]}, "run_times": {"this_property": ["Our DFT code, r²SCAN single point (8 atoms, 48 k-points): 7 s on 4 vCPUs (AMD EPYC).", "Our DFT code, HSE06 single point with band energies (8 atoms, 75 k-points, bands at 1 k-point): 56 s on 16 vCPUs (AMD EPYC).", "Our DFT code, r²SCAN single point with band energies (8 atoms, 5×5×5 k-mesh, bands at 4 k-points): 12 s on 4 vCPUs (AMD EPYC).", "Our DFT code, r²SCAN DFPT Γ-point phonons, permittivity and Born charges with their ground state (8 atoms, 200 k-points, further k-points of its own for the field's response): 6.9 min on 16 vCPUs (AMD EPYC).", "pydefect, finite-size charge corrections, 14 runs: 2 to 7 s each on 4 vCPUs, summing to 44 s.", "Its runs, timed or not, include those on the perfect crystal, and the semilocal search for the defect's structures."]}}